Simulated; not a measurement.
{"formula": "BaFe(PO4)(OH)", "space_group": "P2_12_12_1", "property": "electric field gradients and quadrupole couplings", "method": {"name": "r²SCAN+U (U = 2.5 eV on Fe)", "program": "dft", "known_error": "In our tests on 74 crystals, none a known magnet or with a U, 83 quadrupole couplings lay typically 10% from the measured ones, but small ones can be far off, and in four salts with nearly degenerate d orbitals Fe's Mössbauer splittings were mostly 1.6 to 3 times too large."}, "notes": ["The gradients are for atoms at rest. Vzz is the tensor's principal value of largest size. A coupling is the size of eQVzz/h, for the isotope's tabulated quadrupole moment Q (Stone, IAEA, INDC(NDS)-0833, 2021). A site's number counts its element's sites in the structure's order.", "The gradients are those of the magnetic state, whose order, uneven filling of the orbitals or slight distortion can give a site a gradient or an asymmetry that the structure's symmetry forbids. Where it makes a site's atoms differ, the largest is given. An NQR line leaves out the hyperfine field of that order, which would split it.", "Our tests had no ²H. Where water or a CH₃, NH₃ or NH₄ group turns, a measured coupling is an average, and can be far smaller.", "The remaining notes are on the crystal's structure and ground state.", "In our tests on oxides, the gap in r²SCAN with a U missed measured ones by 0.5 eV on average, and was about as often too wide as too narrow.", "r²SCAN+U can choose the wrong magnetic order, or give one to a crystal that really has none."], "caution": "Some of these results are doubtful; see the notes after them.", "structure": {"cell": {"a": 5.291, "b": 8.756, "c": 9.589}, "sites": [["Ba", "4a", 0.0154, 0.2516, 0.1993], ["Fe", "4a", 0.0234, 0.4629, 0.586], ["H", "4a", 0.0209, 0.2602, 0.858], ["P", "4a", 0.0109, 0.0779, 0.5906], ["O", "4a", -0.0448, 0.6821, 0.5723], ["O", "4a", 0.0494, 0.7462, 0.8721], ["O", "4a", 0.0717, 0.5446, 0.0612], ["O", "4a", 0.1414, 0.479, 0.8065], ["O", "4a", 0.2028, 0.952, 0.1078]], "relaxed_in": "r²SCAN+U (U = 2.5 eV on Fe)", "starting_structure": "a calculated one from the Materials Project"}, "values": {"sites": {"Ba": {"Vzz_1e21_V_per_m2": -7.93, "asymmetry": 0.37, "isotope": "137Ba", "quadrupole_coupling_size_MHz": 45.3, "highest_NQR_line_MHz": 23.1}, "Fe": {"Vzz_1e21_V_per_m2": 9.21, "asymmetry": 0.85}, "H": {"Vzz_1e21_V_per_m2": 4.2, "asymmetry": 0.07, "isotope": "2H", "quadrupole_coupling_size_MHz": 0.29, "highest_NQR_line_MHz": 0.223}, "P": {"Vzz_1e21_V_per_m2": 1.01, "asymmetry": 0.29}, "O1": {"Vzz_1e21_V_per_m2": 12.4, "asymmetry": 0.08, "Vzz_axis": "towards a neighbouring H", "isotope": "17O", "quadrupole_coupling_size_MHz": 7.66, "highest_NQR_line_MHz": 2.3}, "O2": {"Vzz_1e21_V_per_m2": 9.31, "asymmetry": 0.17, "Vzz_axis": "towards a neighbouring P", "isotope": "17O", "quadrupole_coupling_size_MHz": 5.76, "highest_NQR_line_MHz": 1.72}, "O3": {"Vzz_1e21_V_per_m2": 7.62, "asymmetry": 0.4, "Vzz_axis": "towards a neighbouring P", "isotope": "17O", "quadrupole_coupling_size_MHz": 4.72, "highest_NQR_line_MHz": 1.37}, "O4": {"Vzz_1e21_V_per_m2": 8.13, "asymmetry": 0.19, "Vzz_axis": "towards a neighbouring P", "isotope": "17O", "quadrupole_coupling_size_MHz": 5.03, "highest_NQR_line_MHz": 1.5}, "O5": {"Vzz_1e21_V_per_m2": 8.29, "asymmetry": 0.3, "Vzz_axis": "towards a neighbouring P", "isotope": "17O", "quadrupole_coupling_size_MHz": 5.13, "highest_NQR_line_MHz": 1.51}}}, "ground_state": {"method": "r²SCAN+U", "program": "dft", "energy_above_hull_meV_per_atom": 7, "magnetic_order": "antiferromagnetic"}, "notes_on_the_results": {"notes": ["By Löwdin's projections, O1's p orbital along the axis of Vzz holds 1.50 electrons, and the two across it 1.81 each on average; O2's p orbital along the axis of Vzz holds 1.58 electrons, and the two across it 1.80 each on average; O5's p orbital along the axis of Vzz holds 1.56 electrons, and the two across it 1.78 each on average. These counts move charge from anions to cations, so they compare only between sites with like neighbours, and to about 0.03 electron. In our tests such counts followed large changes of a gradient, but not always those of about 10%.", "Where the asymmetry is near 1, Vzz's sign and axis say little.", "The remaining notes are on the crystal's structure and ground state.", "The electrons with a U may settle in several states, and this is the lowest that a search found in this cell."]}, "run_times": {"this_property": ["r²SCAN+U single point with electric field gradients (72 atoms, 48 k-points, spin-polarised): 6.1 min on 16 vCPUs (AMD EPYC).", "r²SCAN+U single point (72 atoms, 48 k-points, spin-polarised): 8.8 min on 16 vCPUs (AMD EPYC).", "Together these used 4.0 vCPU-hours."]}}